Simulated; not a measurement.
{"formula": "Y2Zn5Al", "space_group": "Cmcm", "property": "optical response and colour of a metal", "method": {"name": "r²SCAN", "program": "dft", "known_error": "In our tests on 21 metals, its reflectance near 633 nm missed the measured one by 4 percentage points in the median, but by 19 to 28 in copper, TiN and AuAl₂, and in an earlier test by 38 in VN."}, "notes": ["The spectrum is that of independent particles, without local fields or spin–orbit coupling. The free electrons' damping isn't calculated, but taken as 0.1 eV. The transitions between bands are smeared by 0.1 eV, and their lifetimes, which would smooth peaks and dips, are left out.", "A reflectance is a flat surface's at normal incidence, and the colour is that of its mirror reflection in daylight. They and ε are means over polarisations. The film is free-standing and has that mean ε, and the sunlight is AM1.5G. The sphere is far smaller than the wavelength, and a value for a range is a mean over photon energy.", "The lowest plasmon is taken as the first energy at which ε₁ rises through zero with an ε₂ under 2, or under 5 if that zero is sharp. The strongest peak of energy loss can lie far higher. Over 8 eV ε₁ often grazes zero, so the plasmon can be many eV wide, and another zero could have counted. Its energy hasn't been tested against measurement."], "structure": {"cell": {"a": 4.296, "b": 15.812, "c": 8.832}, "sites": [["Y", "4a", 0, 0, 0], ["Y", "4c", 0, 0.2005, 0.25], ["Zn", "4c", 0, 0.3975, 0.25], ["Zn", "8f", 0, 0.1879, 0.6077], ["Zn", "8f", 0, 0.3508, 0.5202], ["Al", "4c", 0, 0.5549, 0.25]], "relaxed_in": "r²SCAN", "starting_structure": "a calculated one from the Alexandria database"}, "values": {"unscreened_plasma_energy_of_free_electrons_eV": 3.27, "least_unscreened_plasma_energy_over_polarisations_eV": 2.52, "polarisation_of_plasmon_and_onset": "along a", "lowest_plasmon_eV": 13.41, "interband_onset_eV": null, "reflectance_percent": {"450 nm": 46, "550 nm": 51, "633 nm": 56, "650 nm": 58}, "permittivity_at_633_nm": {"ε1": -6.2, "ε2": 15}, "interband_ε2": {"0.5 eV": 101, "0.75 eV": 46, "1 eV": 32, "1.25 eV": 28, "1.5 eV": 25, "2 eV": 14, "3 eV": 13, "5 eV": 7.6}, "plasmonic_quality_−ε1/ε2_at_633_nm": 0.43, "colour_CIELAB": {"L*": 77, "a*": 1, "b*": 5, "C*": 5}, "sunlight_absorbed_by_an_opaque_piece_percent": 39, "daylight_through_a_10_nm_film_percent": 32, "width_of_hyperbolic_range_eV": 0.0, "absorption_of_a_small_sphere_in_water_um2_per_um3": {"400 to 700 nm": 19, "700 to 1350 nm": 5.5}, "mean_interband_ε2_from_800_to_2500_nm": 40}, "ground_state": {"method": "r²SCAN", "program": "dft", "energy_above_hull_meV_per_atom": 14, "magnetic_order": "none"}, "notes_on_the_results": {"notes": ["The free electrons' plasma energy is 3.27 eV (3.8 along a, 2.5 along b and 3.4 along c). The plasmon is given for light polarised along a, where the crystal conducts best. That polarisation's ε₁ first rises through zero at 2.00 eV, but with an ε₂ of 12 that is too damped to count as a plasmon. The lowest zero that is sharp, or has little loss, is the plasmon at 13.41 eV.", "For light polarised along a, the ε₂ of the transitions between bands is already over 1 at 0.3 eV, the lowest energy that is looked at, so no onset is given. A clear window, in which it stays under 1 just above the plasmon, is looked for only where the plasmon lies under 5 eV.", "At 633 nm, by axis, ε is −1.2 + 12i along a, −14 + 20i along b and −3.7 + 12i along c. Depending on the polarisation, it reflects 47% along a, 69% along b and 53% along c, a contrast of 22 points.", "The absorption of a small sphere of it in water has no strong, clear peak between 0.5 and 5 eV, but rises to 67 μm² per μm³ by 5 eV. The sphere's plasmon needs ε₁ near −3.5 and a small ε₂.", "From 2.01 eV to 3.78 eV, ε₁ is negative for one polarisation and positive for another. But to count as hyperbolic it has to be larger in size than ε₂ in both, and no such range is 0.05 eV wide. Within that stretch it comes nearest at 2.32 eV, where ε is 2.9 + 14i along a, −8.5 + 13i along b and 0.66 + 12i along c."]}, "run_times": {"this_property": ["r²SCAN single point with independent-particle optics (16 atoms, 240 k-points, 60-point k-mesh for the optics, 194 bands, k·p interpolation between the k-points): 46 s on 16 vCPUs (AMD EPYC)."]}}